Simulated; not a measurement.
{"formula": "Ca3SiO5", "space_group": "P6_3mc", "property": "Seebeck coefficient against doping and temperature", "of": {"carriers": "electrons"}, "method": {"name": "Boltzmann equation at a constant relaxation time, on r²SCAN's bands with spin–orbit coupling", "program": "The DFT code and BoltzTraP2 26.3.1", "known_error": "In our only tests with gaps over 1 eV in r²SCAN, on three oxides and TiCoSb, whose gaps reach 2.2 eV, it fell short of all 14 measured coefficients, typically by a third."}, "notes": ["BoltzTraP2 interpolated the bands from 79 k-points that symmetry leaves distinct, and misses further points near the edges by about 1 meV.", "Each mass is that of one parabolic band with as many electrons and the same conductivity or Seebeck coefficient.", "The values without an axis are for grains of all orientations side by side.", "While one sign of carrier conducts, the coefficient depends on how the relaxation time changes with energy, and not on its length. The second set of values has scattering in proportion to the density of states, which in doped crystals missed measurements by more, nearly always falling short, and sometimes had the wrong sign.", "The highest power factor is sought among the dopings of 10¹⁷ to 10²¹ per cm³ that give the coefficient the carriers' own sign, and leave the Fermi level within 0.5 eV of the gap.", "Doping only moves the Fermi level in the static crystal's bands, which is crude at 10²¹ per cm³. Phonon drag and polarons are left out, and whether the crystal can be so doped or so heated isn't calculated.", "The remaining notes are on the crystal's structure and ground state.", "The gap in r²SCAN is typically 20 to 30% too narrow, by our tests."], "caution": "Some of these results are doubtful; see the notes after them.", "values": {"net_doping_per_cm3": [1e+18, 1e+19, 1e+20, 1e+21], "seebeck_coefficient_microvolt_per_K": {"300 K": [-403, -212, -69, null], "600 K": [-494, -298, -126, null], "900 K": [-548, -352, -168, null]}, "seebeck_coefficient_with_scattering_by_density_of_states_microvolt_per_K": {"300 K": [-353, -169, -42, null], "600 K": [-443, -249, -86, null], "900 K": [-496, -300, -122, null]}, "seebeck_coefficient_by_axis_microvolt_per_K": {"a": {"300 K": [-403, -212, -68, null], "600 K": [-493, -298, -125, null], "900 K": [-548, -351, -167, null]}, "c": {"300 K": [-404, -213, -70, null], "600 K": [-496, -300, -127, null], "900 K": [-550, -353, -169, null]}}, "conductivity_over_relaxation_time_1e18_per_ohm_m_s": {"300 K": [0.056, 0.55, 5.2, null], "600 K": [0.053, 0.53, 5.1, null], "900 K": [0.051, 0.51, 4.9, null]}, "conductivity_over_relaxation_time_by_axis_1e18_per_ohm_m_s": {"a": {"300 K": [0.054, 0.54, 5.0, null], "600 K": [0.052, 0.52, 4.9, null], "900 K": [0.05, 0.49, 4.8, null]}, "c": {"300 K": [0.058, 0.58, 5.5, null], "600 K": [0.056, 0.56, 5.4, null], "900 K": [0.054, 0.54, 5.3, null]}}, "fermi_level_above_the_conduction_band_bottom_eV": {"300 K": [-0.06, 0.01, 0.15, null], "600 K": [-0.17, -0.04, 0.13, null], "900 K": [-0.3, -0.12, 0.11, null]}, "conductivity_mass_in_electron_masses": {"300 K": [0.51, 0.51, 0.54, null], "600 K": [0.53, 0.53, 0.56, null], "900 K": [0.55, 0.55, 0.57, null]}, "seebeck_mass_in_electron_masses": {"300 K": [0.5, 0.5, 0.51, null], "600 K": [0.5, 0.5, 0.51, null], "900 K": [0.51, 0.51, 0.52, null]}, "highest_power_factor_over_relaxation_time_1e10_W_per_m_K2_s": {"300 K": 2.9, "600 K": 8.0, "900 K": 14}, "doping_at_that_power_factor_per_cm3": {"300 K": 3e+19, "600 K": 9e+19, "900 K": 2e+20}, "seebeck_coefficient_at_that_power_factor_microvolt_per_K": {"300 K": -137, "600 K": -130, "900 K": -137}, "gap_of_these_bands_eV": 3.37}, "structure": {"cell": {"a": 7.193, "c": 5.464}, "sites": [["Ca", "6c", 0.1511, 0.8489, 0], ["Si", "2b", "1/3", "2/3", 0.464], ["O", "2a", 0, 0, 0.2573], ["O", "2b", "1/3", "2/3", 0.161], ["O", "6c", 0.2095, 0.7905, 0.5631]], "relaxed_in": "r²SCAN", "starting_structure": "a calculated one from the Materials Project"}, "ground_state": {"method": "r²SCAN", "program": "dft", "energy_above_hull_meV_per_atom": 28, "magnetic_order": "none"}, "notes_on_the_results": {"notes": ["The bands have a gap of 3.37 eV, against a gap of 3.37 eV without spin–orbit coupling.", "Within 0.3 eV of their bottom, the conduction bands have minima at Γ (one valley).", "A null Seebeck coefficient at one doping is where the Fermi level would lie over 0.5 eV beyond the gap, which wasn't calculated.", "The remaining notes are on the crystal's structure and ground state.", "Another structure of this formula, one from the Materials Project in space group P-1, lies 12 meV per atom below the crystal."]}, "run_times": {"this_property": ["r²SCAN+SOC single point with band energies, 3 runs (18 atoms, 80 k-points): from 14 s (bands at 3 k-points) to 56 s (bands at 84 k-points) on 16 vCPUs (Intel Xeon), summing to 91 s.", "BoltzTraP2, band interpolation and Boltzmann transport (18 atoms, 6 bands, 79 irreducible k-points): 3 s on 4 vCPUs (AMD EPYC).", "BoltzTraP2, band interpolation and search for valleys (18 atoms, 6 bands, 79 irreducible k-points): 2 s on 4 vCPUs (AMD EPYC).", "Together these used 25 vCPU-minutes."]}}